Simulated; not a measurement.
{"formula": "Sr3BO5", "space_group": "I4/mcm", "property": "magnetic ordering temperature, exchange couplings and magnons", "method": {"name": "r²SCAN linear response, with a classical Monte Carlo", "program": "The DFT code and UppASD 6.0.2"}, "notes": ["These values belong to the calculated collinear order, which may well not be the real one, and another order would have others.", "The spins are turned slightly, with all the electrons free to relax, and the energy is mapped on E = −Σ J e·e over pairs of unit vectors, so a positive J favours parallel spins.", "The Curie–Weiss temperature is much rougher than an ordering temperature, and can have the wrong sign where couplings compete.", "A coupling's neighbours are the number of such pairs that an atom of its first site has, on average.", "An element's sites are numbered as they come in the structure.", "The remaining notes are on the crystal's structure and ground state.", "r²SCAN can give a metal moments that are too large, or that the real one lacks, and can choose the wrong order."], "caution": "Some of these results are doubtful; see the notes after them.", "values": {"curie_temperature_K": 108, "mean_field_temperature_K": 239, "curie_weiss_temperature_K": 232, "model_keeps_the_order": true, "magnon_bandwidth_meV": 948, "spin_wave_stiffness_meV_Å2": 751, "exchange_stiffness_pJ_per_m": 2.5, "mean_spins_with_what_they_induce_μB": {"O1": 0.13, "O2": 0.22}, "chief_couplings": [{"pair": "O2–O2", "distance_Å": 2.35, "neighbours": 1, "J_meV": 31.3}, {"pair": "O2–O2", "distance_Å": 2.45, "neighbours": 2, "J_meV": 1.8}, {"pair": "O2–O2", "distance_Å": 3.04, "neighbours": 1, "J_meV": 15.0}, {"pair": "O2–O2", "distance_Å": 3.34, "neighbours": 1, "J_meV": 2.6}, {"pair": "O2–O2", "distance_Å": 3.81, "neighbours": 4, "J_meV": -0.34}, {"pair": "O2–O2", "distance_Å": 5.12, "neighbours": 2, "J_meV": 4.6}, {"pair": "O2–O2", "distance_Å": 5.12, "neighbours": 2, "J_meV": 0.1}, {"pair": "O1–O2", "distance_Å": 3.17, "neighbours": 8, "J_meV": 1.0}, {"pair": "O1–O1", "distance_Å": 4.79, "neighbours": 4, "J_meV": 3.4}]}, "structure": {"cell": {"a": 6.781, "c": 10.299}, "sites": [["Sr", "4a", 0, 0, 0.25], ["Sr", "8h", 0.1806, 0.6806, 0], ["B", "4b", 0, 0.5, 0.25], ["O", "4c", 0, 0, 0], ["O", "16l", 0.1223, 0.6223, 0.3378]], "relaxed_in": "r²SCAN", "starting_structure": "a calculated one from the Alexandria database"}, "ground_state": {"method": "r²SCAN", "program": "dft", "energy_above_hull_meV_per_atom": 97, "magnetic_order": "ferromagnetic", "kind_of_order_is_decided_in_this_method": false}, "notes_on_the_results": {"notes": ["No d or f shell in it has a moment of over 0.25 μB, so the model takes the atoms with the largest moments for its spins. Such moments needn't act as rigid spins, so its temperatures may be far off.", "An oxide or a halide without a gap is often a false metal, whose couplings can be far from the real crystal's.", "In this calculation it is a metal.", "All of one atom's couplings add up to: O1 +23.8, O2 +63.5 meV. The model fades them out between 12 and 24 Å, and each sum is of the faded ones, though the chief couplings are given whole. Couplings that aren't listed change these sums markedly.", "In the model this order is stable against every small turn, so no spiral, canting or other order lies lower.", "Moments this small change their size as they turn, which the model leaves out, so the temperatures may be wrong by a factor of two or more.", "The magnons are from linear spin-wave theory without anisotropy. Their stiffness is the geometric mean of three principal values that run from 440 to 980 meV Å². The higher magnons would be broadened by the electrons' spin flips. The model holds these small moments at a fixed size, so its magnons may be far off.", "The response is on a k-mesh of 432 points, with a smearing of 0.1 eV.", "A metal's distant couplings converge slowly. In our test on 142 metals of up to 16 atoms, by the force theorem, a k-mesh 1.5 times as fine, with the couplings faded out by 36 Å, changed the mean-field temperature by a median 1%. It changed those stiffnesses and magnon speeds that we would give as values by a median 3%, and one in ten by over 14%, and it reversed the order's stability against small turns in 9 of the metals.", "The remaining notes are on the crystal's structure and ground state.", "The magnetic order is undecided, since the lowest states are too close to rank with confidence.", "The crystal's carriers and moments are those of holes in its anions' p bands. A functional without exact exchange spreads such holes too far, and so can a hybrid on the same symmetric structure. A real crystal would probably trap them, on single anions or in bonds between two, and not be a magnetic metal."]}, "run_times": {"this_property": ["r²SCAN single point (18 atoms, 75 k-points, spin-polarised, light settings): 18 s on 4 vCPUs (Intel Xeon).", "r²SCAN single point with exchange couplings (18 atoms, 432 k-points, spin-polarised): 4.0 min on 8 vCPUs (Intel Xeon).", "UppASD, classical Heisenberg Monte Carlo temperature scan with the model's ground state and spin waves (10 spins and 12,224 couplings per cell, supercells of some thousands of spins): 4.0 min on 4 vCPUs (AMD EPYC).", "Together these used 49 vCPU-minutes."]}}